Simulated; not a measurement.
{"formula": "CuNiSbS3", "space_group": "P2_12_12_1", "property": "point defect", "of": {"defect": "S vacancy", "site": ["S", "4a", 0.2146, 0.1253, 0.9094]}, "method": {"name": "r²SCAN supercell at one k-point, searched from several starting structures in PBEsol, corrected for its size, and set against HSE06's band edges", "program": "VASP 6.6.1, with our DFT code for the band edges and the permittivity, and pydefect 0.10.1 for the correction", "known_error": "Seven anion vacancies' levels were 0.6 eV from measured ones on average; formation energies were 0.5 eV off for Schottky and Frenkel pairs, nearly all in halides, and a like calculation of neutral oxygen vacancies was 0.8 eV off."}, "notes": ["The remaining notes are on the crystal's structure and ground state.", "r²SCAN puts Cu's and Ag's filled d levels too high, so such a compound's gap is typically 0.6 to 1.1 eV too narrow, and can close."], "caution": "Some of these results are doubtful; see the notes after them.", "values": {"host_band_gap_eV": 1.42, "stable_charges": [1, 0], "further_charges_may_be_stable": true, "transition_levels": [{"charges": "+1/0", "above_valence_band_eV": 0.43, "below_conduction_band_eV": 0.99}], "formation_energy_with_fermi_level_at_valence_band_top_eV": {"+2": 1.76, "+1": 0.94, "0": 1.38}, "formation_energy_with_fermi_level_in_mid_gap_eV": 1.38, "growth_for_these_energies": {"favours_the_defect": "most", "chemical_potentials_from_elements_at_0_K_eV": {"S": -0.54}, "in_equilibrium_with": ["solid Ni₃S₄ from the Materials Project", "solid Cu₉Sb₄S₁₂ (structure by analogy)", "solid NiSbS from the Materials Project"]}, "opposite_growth": {"chemical_potentials_from_elements_at_0_K_eV": {"S": -0.37}, "in_equilibrium_with": ["solid Ni₃S₄ from the Materials Project", "solid Sb₂S₃ from the Materials Project", "solid Cu₉Sb₄S₁₂ (structure by analogy)"], "adds_to_formation_energy_eV": 0.16}, "unpaired_electrons": {"+1": 1, "0": 0}, "capture_of_a_carrier": {"charge_before": 1, "captures": "electron", "zero_phonon_line_eV": 0.99, "relaxation_energy_eV": 0.54, "mean_phonon_energy_meV": 7, "huang_rhys_factor": 75.2, "classical_barrier_to_nonradiative_capture_eV": 0.09, "emission_peak_if_radiative_eV": 0.44, "emission_width_at_300_K_eV": 0.4}}, "structure": {"cell": {"a": 4.907, "b": 7.44, "c": 12.326}, "sites": [["Cu", "4a", 0.0201, 0.1209, 0.4366], ["Ni", "4a", 0.0081, 0.6291, 0.7488], ["Sb", "4a", 0.0458, 0.1275, 0.1331], ["S", "4a", 0.2146, 0.1253, 0.9094], ["S", "4a", 0.223, 0.6296, 0.9075], ["S", "4a", 0.2191, 0.3768, 0.7045]], "relaxed_in": "r²SCAN", "starting_structure": "a calculated one from the Materials Project"}, "ground_state": {"method": "r²SCAN", "program": "our DFT code", "energy_above_hull_meV_per_atom": 0, "magnetic_order": "none"}, "notes_on_the_results": {"notes": ["Charges from +2 to 0 were calculated, in a supercell of 96 atoms whose images lie 12.3 Å apart. There, at one mean-value k-point, away from Γ, VASP relaxed nine defect structures with PBEsol, and then, with r²SCAN, the best at each charge that the defect held. A relaxation stops, often at its first step in the second functional, once it is predicted to gain under 4 meV more in the first or 8 meV in the second, and that gain is counted. One that runs out of steps may have up to 50 meV left. The size correction (after Kumagai and Oba) uses a static permittivity of 22 to 29 by axis, from our DFT code's perturbation theory with r²SCAN. That functional gives this crystal a direct gap of only 0.50 eV, so the permittivity is a rough one, from a coarse k-mesh that avoids the points of high symmetry. Of three sites it is on the one that is lowest at a charge of +2, by 0.12 and 0.16 eV in PBEsol. Its other charges were started only there, and on another site its levels may differ.", "Aligned by the mean electrostatic potential, HSE06's valence-band top lies 0.59 eV below r²SCAN's, and its conduction-band bottom 0.35 eV above r²SCAN's, whose gap is 0.48 eV with the supercell's settings. These values leave out spin–orbit coupling, which narrows the ground state's gap by 0.02 eV. Unless it is said below, a deep level stays put while those edges move, so its depth changes by that edge's shift.", "At a charge of +1, with one unpaired electron and 68% of the atoms' spin on one Ni, its nearest Ni (at first 2.24 Å away) moves about 0.2 Å outwards, its nearest Cu (at first 2.27 Å away) moves about 0.7 Å outwards, and its nearest Sb (at first 2.51 Å away) moves about 0.4 Å outwards. At a charge of 0, its nearest Ni (at first 2.24 Å away) moves about 0.1 Å outwards, its nearest Cu (at first 2.27 Å away) moves about 0.65 Å outwards, and its nearest Sb (at first 2.51 Å away) moves about 0.8 Å inwards.", "At a charge of +1 the defect can capture an electron from the conduction-band bottom, which frees 0.99 eV. The atoms then move, by 13.9 amu^½ Å in mass-weighted distance, and give 0.54 eV to phonons, so the emission peaks at 0.44 eV. Of that relaxation, 0.03 eV is the correction for the cell's size, mostly for the ions' polarisation beyond it. The motion and its forces are only those within the cell. By the forces that set off that motion, the phonons' mean energy is 7 meV, and so the Huang–Rhys factor is 75. That makes the band 0.15 eV wide at half its height in the cold, and 0.40 eV at 300 K. The two states' parabolas cross 0.09 eV up, which is the classical barrier to capture without light. Any error in HSE06's gap passes into these energies. Stiff modes rule the phonons' mean energy, so the Huang–Rhys factor is a lower bound. In our tests in GaN, this method's emission peaks were 0.15 to 0.9 eV too low.", "No run was made at a negative charge, since the search stops where PBEsol shows no level of the defect's own for more electrons, so such a state isn't ruled out.", "A separate search, for the crystal's doping limits, found this defect lower, with a formation energy at the valence-band top of 3.31 eV at a charge of −2, though perhaps on another site. So a stable charge or a level may be missing or wrong here.", "At a charge of +2, where it isn't stable, the last carriers may be the band's own, which only so small a cell holds near the defect. The level (+1/0) lies inside r²SCAN's own valence band, and would leave the gap if it moved with that edge to HSE06's."]}, "run_times": {"this_property": ["Our DFT code, r²SCAN single point (24 atoms, 24 k-points): 29 s on 4 vCPUs (AMD EPYC).", "Our DFT code, HSE06 single point with band energies (24 atoms, 54 k-points, bands at 5 k-points): 7.3 min on 32 vCPUs (AMD EPYC).", "Our DFT code, r²SCAN single point with band energies (24 atoms, 48 k-points, bands at 4 k-points): 46 s on 4 vCPUs (AMD EPYC).", "Our DFT code, r²SCAN DFPT permittivity and Born charges with their ground state (24 atoms, 30 k-points): 20 min on 16 vCPUs (AMD EPYC).", "Our DFT code, r²SCAN DFPT Γ-point phonons with their ground state (24 atoms, 30 k-points): 3.2 h on 16 vCPUs (AMD EPYC).", "pydefect, finite-size charge corrections, 9 runs: 2 to 3 s each on 4 vCPUs, summing to 22 s.", "Its runs, timed or not, include those on the perfect crystal, and any on an element, but not those behind its hull of competing phases."]}}